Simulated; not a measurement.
{"formula": "Mg3RhIn", "space_group": "C2/m", "property": "relaxed structure and formation energy", "method": {"name": "r²SCAN", "program": "dft", "known_error": "On alloys and other crystals with few anions or none in our tests, it missed measured formation enthalpies by 0.05 eV per atom and volumes by 1.5% on average. Its competing phases and elements may have used any of our builds. Put on one zero, their energies agreed within 0.13 meV per atom in nine of ten, but about one magnetic run in fifty ended in another state."}, "notes": ["A learned potential took the relaxation's first steps, and DFT finished it. No distortion of lower symmetry was looked for, except any that an order of spins or orbitals brings, so the crystal may be unstable against one.", "The hull is built from a list of measured and predicted phases of these elements, in the same method. Most of those were relaxed by a learned potential and then loosely by DFT, which in a few left the potential's cell as it was.", "In our tests the cohesive energies of 22 transition metals missed by 0.4 eV per atom on average, and a compound carries its elements' errors in proportion.", "The states at the Fermi level are averaged over about 0.1 eV.", "A label such as Mg1 counts that element's sites, in the structure's order.", "The formation energy is relative to hcp Mg, fcc Rh and tetragonal In."], "structure": {"cell": {"a": 10.103, "b": 4.519, "c": 8.894, "beta": 92.54}, "sites": [["Mg", "4i", 0.0967, 0, 0.3691], ["Mg", "4i", 0.1286, 0, 0.8875], ["Mg", "4i", 0.3845, 0, 0.369], ["Rh", "4i", 0.2527, 0, 0.6227], ["In", "4i", 0.4116, 0, 0.8691]], "relaxed_in": "r²SCAN", "before_relaxation": {"source": "a calculated one from the Alexandria database", "space_group": "C2/m", "cell": {"a": 10.265, "b": 4.519, "c": 8.948, "beta": 92.56}, "sites": [["Mg", "4i", 0.0974, 0, 0.3696], ["Mg", "4i", 0.1283, 0, 0.8866], ["Mg", "4i", 0.3843, 0, 0.3673], ["Rh", "4i", 0.2528, 0, 0.6226], ["In", "4i", 0.4099, 0, 0.871]]}}, "values": {"formation_energy_eV_per_atom": -0.288, "energy_above_hull_meV_per_atom": 89, "cohesive_energy_eV_per_atom": 2.88, "band_gap_eV": 0.0, "states_at_fermi_level_per_eV_per_atom": 0.41, "unenhanced_sommerfeld_coefficient_mJ_per_K2_per_mol_of_atoms": 0.98, "density_g_per_cm3": 4.76, "volume_Å3_per_atom": 20.28, "magnetic_order": "none", "dimensions_of_bonding": 3, "is_polar": false, "nearest_neighbours_Å": {"Mg–Rh": 2.65, "Rh–In": 2.66}, "neighbours": {"Mg1": "3 Rh (1 at 2.69 and 2 at 2.72 Å), 7 Mg at 2.91 to 3.24 Å and 2 In at 3.10 Å", "Mg2": "1 Rh at 2.72 Å, 5 In (1 at 2.87, 2 at 3.15 and 2 at 3.17 Å) and 4 Mg (1 at 3.15, 2 at 3.21 and 1 at 3.35 Å)", "Mg3": "3 Rh (2 at 2.65 and 1 at 2.67 Å), 8 Mg at 2.91 to 3.24 Å and 1 In at 3.02 Å", "Rh": "7 Mg at 2.65 to 2.72 Å, 1 In at 2.66 Å and 2 Rh at 3.14 Å", "In": "1 Rh at 2.66 Å, 1 In at 2.87 Å and 8 Mg at 2.87 to 3.17 Å"}, "lowest_mixture_of_other_formulas": [{"formula": "MgRhIn", "space_group": "P4_2/mmc", "share_of_atoms": 0.367, "formation_energy_eV_per_atom": -0.513, "structure_is_from": "Alexandria"}, {"formula": "Mg6RhIn2", "space_group": "P-62m", "share_of_atoms": 0.35, "formation_energy_eV_per_atom": -0.256, "structure_is_from": "Alexandria"}, {"formula": "Mg44Rh7", "space_group": "F-43m", "share_of_atoms": 0.283, "formation_energy_eV_per_atom": -0.228, "structure_is_from": "the Materials Project"}], "energy_above_that_mixture_meV_per_atom": 54}, "notes_on_the_results": {"notes": ["The crystal lies 89 meV per atom above another structure of this formula, one built by analogy with a form of Mg₃RhSn, in space group Cmcm. That structure has a formation energy of −0.377 eV per atom and 19.5 Å³ per atom, and is listed with 10 atoms in its primitive cell. On its own mesh of k-points, that structure's gap is zero in r²SCAN.", "No lower state came from starting with parallel or opposed spins."]}, "run_times": {"relaxation_and_ground_state": ["The learned potential PET-MAD, first guess at the structure, which DFT may not use (10 atoms): 15 s on 4 vCPUs (AMD EPYC).", "r²SCAN single point, 3 runs (10 atoms): from 15 s (160 k-points, light settings) to 20 s (192 k-points, light settings) on 4 vCPUs (Intel Xeon), summing to 55 s.", "r²SCAN single point, 8 runs: from 8 s (10 atoms, 160 k-points, spin-polarised, light settings) to 22 s (20 atoms, 96 k-points, spin-polarised, light settings) on 16 vCPUs (Intel Xeon), summing to 1.8 min.", "r²SCAN relaxation, 2 runs (10 atoms): 15 s (450 k-points, 4 steps) and 20 s (243 k-points, 6 steps) on 16 vCPUs (Intel Xeon).", "r²SCAN single point with band energies (10 atoms, 240 k-points, bands at 324 k-points): 17 s on 16 vCPUs (Intel Xeon).", "Together these used 47 vCPU-minutes."]}}